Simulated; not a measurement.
{"formula": "HgAsP", "space_group": "Cm", "property": "plasma frequency and Fermi velocity", "method": {"name": "r²SCAN+rVV10", "program": "The DFT code and BoltzTraP2 26.3.1", "known_error": "In our tests on 28 metals, its plasma frequencies missed the measured ones by 13% in the median and were mostly too high, most of all in the magnets Fe and FeSn, at 1.7 and 2.6 times the measured."}, "notes": ["BoltzTraP2 interpolated the bands from 828 irreducible k-points. The sums over the Fermi surface are at 300 K, without spin–orbit coupling. The plasma frequency is Drude's, unscreened. All electrons are taken to have one mean free path λ, which isn't calculated. Correlations that make electrons heavier are left out."], "values": {"plasma_frequency_eV": 2.51, "rms_fermi_velocity_1e5_m_per_s": 5.84, "resistivity_times_mean_free_path_1e-16_ohm_m2": 49.3, "lowest_plasma_frequency_eV": 1.93, "highest_plasma_frequency_eV": 3.37, "resistivity_times_mean_free_path_along_best_axis_1e-16_ohm_m2": 30.1, "resistivity_times_mean_free_path_along_worst_axis_1e-16_ohm_m2": 75.7}, "structure": {"cell": {"a": 8.132, "b": 3.441, "c": 5.045, "beta": 104.61}, "sites": [["Hg", "2a", 0, 0, 0], ["As", "2a", 0.284, 0, 0.3745], ["P", "2a", 0.7225, 0, 0.6475]], "relaxed_in": "r²SCAN+rVV10", "starting_structure": "a calculated one from the Alexandria database"}, "ground_state": {"method": "r²SCAN+rVV10", "program": "dft", "energy_above_hull_meV_per_atom": 41, "magnetic_order": "none"}, "notes_on_the_results": {"notes": ["The plasma frequency is 3.37 eV at 14° from the normal to the ab plane, 1.97 at 14° from a and 1.93 along b, with a root mean square of 2.51. On their own k-mesh, these sums have 0.16 states per eV and atom at the Fermi level.", "The resistivity times λ is 30.1 × 10⁻¹⁶ Ω m² at 8° from the normal to the ab plane, 69.5 along b and 75.7 at 8° from a, with a harmonic mean of 49.3."]}, "run_times": {"this_property": ["r²SCAN+rVV10 single point with band energies, 2 runs (3 atoms, 672 k-points): 17 s (bands at 320 k-points) and 24 s (bands at 352 k-points) on 4 vCPUs (AMD EPYC).", "r²SCAN+rVV10 single point with band energies (3 atoms, 672 k-points, bands at 828 k-points): 10 s on 16 vCPUs (AMD EPYC).", "BoltzTraP2, band interpolation and Boltzmann transport, 2 runs (3 atoms, 2 bands): 6 s (352 irreducible k-points) and 6 s (828 irreducible k-points) on 4 vCPUs (AMD EPYC).", "Together these used 6.2 vCPU-minutes."]}}